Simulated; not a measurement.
{"property": "the formation energy and dipole of a step, from a vicinal face", "crystal": "hcp Ru", "terrace": "(0001)", "step": "the open step along [1-100]", "vicinal_face": "(11-28)", "PBEsol_sizes_ang": {"terraces' width": 5.37, "step's period": 4.65, "step's height": 2.12}, "series": ["The open step along [1-100] on Ru(0001), by the terraces' width", "The open step along [1-100] between (0001) terraces, on the (11-28) faces of hcp crystals, by the crystal"], "method": "Plane-wave PAW DFT in VASP 6.6.1, in r²SCAN+rVV10, PBEsol, RPBE and LDA, with the dataset Ru (made for PBE), a cutoff of 400 eV and 0.3 eV of first-order Methfessel–Paxton smearing, from which the energies are extrapolated to none. In rVV10, b is 11.95. PBEsol relaxed the atoms, keeping their symmetry, until no force passed 0.009 eV/Å, with rough real-space projectors and 16 k-points in the whole zone. Each method's energy is a single point on that structure, stretched to the method's own bulk lattice, on 70 k-points in PBEsol and as dense a mesh in the others. Each slab's energy includes a small correction for the truncation of its Ewald sum. The runs have no spin. There is no spin–orbit, zero-point or thermal term. No reconstruction was tried, though some real faces and edges have one.", "definitions": "A vicinal face is a regular staircase of terraces and steps, each one layer high. The step's energy is the face's energy less that of its terraces, for each period or length of step, so it includes the steps' interaction at this spacing. The terraces' part is read from a straight line through the energies of relaxed flat slabs of 4 to 12 layers, whose single points have 1681 k-points, at as many Ru atoms for the area projected on the terrace. That fit, and the mean that gives the terrace's work function, weight the thicker slabs more. The crystal's two sorts of layer take turns, so the values are means over the two steps of a cell. The dipole is the fall in the work function from the flat terrace's, times the face's area for each period of step and the vacuum's permittivity, and is positive with its positive end outward. Each slab was cut from the bulk crystal with a centre of inversion, so that its two faces are alike, and no atom is held. Lengths are in Å, and atoms are listed from the outermost in. Neighbours are those within 3.15 Å as cut. An atom's move and the mean change in its distances to them are from the slab as cut. Its d centre is the mean energy of its filled d states, relative to the Fermi level.", "known_errors": "This method missed our check against 13 measured step energies, some of which are free energies at high temperature. r²SCAN+rVV10's median error was 17% (PBEsol 11%, LDA 14%, RPBE 41%), within our mark of 20%, but only 61% of clearly different pairs came in the right order, where we asked for 80%. Its eight values on Cu, Ag, Pt and Pb were all within 20%, and two on TiN(100) within 31%. On Nb(110) it was five times the measured value, whose surface probably held oxygen. Its dipoles were 28% under the measured one on Cu(111), and 76% under on Pt(111). In PBEsol tests, steps' energies on Cu(111), Cu(100), Ru(0001), Mo(110) and Ir(111) stayed within ±1.5% in slabs 16 to 24 Å thick. Al's were up to 17% higher at 18 Å than at 24 Å with a denser k-mesh and wider smearing, and their dipoles were up to 3.5 times as large, or of the other sign. From 24 to 36 Å, four of Al's then stayed within ±3%, though their dipoles still moved by 10 to 28%. One on Ir(110) varied by ±9% from 18 to 30 Å, one on Pb(100) by ±10% from 18 to 24 Å, and one on Pb(111) by ±13% from 18 to 36 Å. On wide terraces of Cu and Ag, a k-mesh 1.7 times as dense each way moved them by 1 to 3%. Relaxing in each method moved those on Cu, Ru, Mo and TiN(100) by at most 0.5%. None of 13 steps found a lower structure when shaken in a cell twice as long.", "step_energy_meV_per_period": {"r²SCAN+rVV10": 1241, "PBEsol": 1245, "RPBE": 1032, "LDA": 1292}, "step_energy_meV_per_ang": {"r²SCAN+rVV10": 265.3, "PBEsol": 267.6, "RPBE": 218.4, "LDA": 278.8}, "agreement": "The methods agree on its sign, and their range is 22% of their mean.", "changes_in_PBEsol's_energy_per_period_in_numerical_checks": {"a slab about 13 Å thick in place of 18": "-54 meV (4%)", "a k-mesh about 1.25 times as coarse each way": "+0 meV (0%)", "the two flat slabs of the nearest thicknesses in place of the line through all": "-11 meV (1%)"}, "trial_with_spin": "In r²SCAN+rVV10, on the relaxation's k-mesh and begun with 1 μB on each transition-metal atom, the thinner slab kept up to 0.71 μB on an atom, and changed in energy by -6 meV for each period of step, with its terrace and all that lies beneath.", "vicinal_face's_surface_energy_J_per_m2": {"r²SCAN+rVV10": 3.69, "PBEsol": 3.559, "RPBE": 2.822, "LDA": 3.744}, "vicinal_face's_work_function_eV": {"r²SCAN+rVV10": 4.55, "PBEsol": 4.59, "RPBE": 4.3, "LDA": 4.84}, "step_dipole_debye_per_period": {"r²SCAN+rVV10": 0.399, "PBEsol": 0.392, "RPBE": 0.369, "LDA": 0.381}, "change_in_PBEsol's_dipole_on_the_thinner_slab": "+0.010 debye (3%)", "in_PBEsol": {"missing_neighbours_per_period_beyond_the_terraces'": 4.0, "estimate_from_the_terrace's_energy_and_square_roots_of_neighbour_counts_meV_per_period": 1800, "fall_in_the_step's_energy_by_relaxation_meV_per_period": 187, "slab": {"face": "(11-28)", "atoms": {"Ru": 68}, "thickness_in_the_terrace's_layers": 8.5, "cell_ang": [[4.654, 0.0, 0.0], [0.0, 11.551, 0.0], [0.0, 0.0, 28.3]], "upper_face's_atoms_that_lack_neighbours": ["Ru at 1.92 0.33 22.10; 6 neighbours; moved by -0.02 -0.08 -0.18; bonds -3.1%; d centre -2.45 eV", "Ru at 0.41 6.11 22.10; 6 neighbours; moved by +0.02 -0.08 -0.18; bonds -3.1%; d centre -2.45 eV", "Ru at 4.29 10.71 21.67; 8 neighbours; moved by +0.02 +0.01 -0.11; bonds -2.1%; d centre -2.73 eV", "Ru at 2.69 4.94 21.67; 8 neighbours; moved by -0.02 +0.01 -0.11; bonds -2.1%; d centre -2.73 eV", "Ru at 1.95 9.49 21.22; 9 neighbours; moved by +0.01 +0.03 -0.07; bonds -1.8%; d centre -2.86 eV", "Ru at 0.38 3.71 21.22; 9 neighbours; moved by -0.01 +0.03 -0.07; bonds -1.8%; d centre -2.86 eV", "Ru at 4.27 8.24 20.81; 10 neighbours; moved by +0.00 +0.03 +0.01; bonds -0.3%; d centre -2.90 eV", "Ru at 2.71 2.46 20.81; 10 neighbours; moved by +0.00 +0.03 +0.01; bonds -0.3%; d centre -2.90 eV", "Ru at 1.97 6.99 20.34; 11 neighbours; moved by +0.03 +0.03 +0.04; bonds -0.3%; d centre -3.16 eV", "Ru at 0.36 1.22 20.34; 11 neighbours; moved by -0.03 +0.03 +0.04; bonds -0.3%; d centre -3.16 eV"]}}, "terrace's_surface_energy_J_per_m2": {"r²SCAN+rVV10": 3.179, "PBEsol": 3.027, "RPBE": 2.391, "LDA": 3.19}, "terrace's_work_function_eV": {"r²SCAN+rVV10": 5.11, "PBEsol": 5.14, "RPBE": 4.81, "LDA": 5.37}, "bulk_lattices_ang": {"r²SCAN+rVV10": {"a": 2.701, "c": 4.253}, "PBEsol": {"a": 2.687, "c": 4.235}, "RPBE": {"a": 2.728, "c": 4.299}, "LDA": {"a": 2.675, "c": 4.219}}, "doubts": ["Some of these results are doubtful; see the notes after them."], "notes_on_the_results": {"doubts": ["In r²SCAN+rVV10, spin lowers the thinner slab by 6 meV for each period of step, so that method's values, which are without spin, aren't of its lowest state. The other methods weren't tried with spin."]}, "run_times": ["r²SCAN+rVV10 fit of a bulk lattice, in VASP (2 atoms): 517 s on 16 vCPUs (AMD EPYC).", "PBEsol fit of a bulk lattice, in VASP (2 atoms): 189 s on 16 vCPUs (AMD EPYC).", "RPBE fit of a bulk lattice, in VASP (2 atoms): 158 s on 16 vCPUs (AMD EPYC).", "LDA fit of a bulk lattice, in VASP (2 atoms): 156 s on 16 vCPUs (AMD EPYC).", "PBEsol relaxation of a slab, in VASP, 2 runs (50 to 68 atoms): 553 to 1,155 s each on 32 vCPUs (AMD EPYC).", "r²SCAN+rVV10 single point of a slab, in VASP, 3 runs (50 to 68 atoms): 381 to 4,839 s each on 32 vCPUs (AMD EPYC).", "PBEsol relaxation of a slab, in VASP, 9 runs (4 to 12 atoms): 42 to 439 s each on 16 vCPUs (AMD EPYC, Intel Xeon).", "r²SCAN+rVV10 single point of a slab, in VASP, 9 runs (4 to 12 atoms): 128 to 954 s each on 16 vCPUs (AMD EPYC).", "PBEsol single point of a slab, in VASP, 3 runs (50 to 68 atoms): 858 to 2,111 s each on 32 vCPUs (AMD EPYC, Intel Xeon).", "PBEsol single point of a slab, in VASP, 9 runs (4 to 12 atoms): 56 to 566 s each on 16 vCPUs (AMD EPYC).", "RPBE single point of a slab, in VASP (68 atoms): 2,221 s on 32 vCPUs (AMD EPYC).", "RPBE single point of a slab, in VASP, 9 runs (4 to 12 atoms): 51 to 303 s each on 16 vCPUs (AMD EPYC).", "LDA single point of a slab, in VASP (68 atoms): 2,347 s on 32 vCPUs (AMD EPYC).", "LDA single point of a slab, in VASP, 9 runs (4 to 12 atoms): 35 to 396 s each on 16 vCPUs (AMD EPYC)."]}